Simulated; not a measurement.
{"formula": "LaMgCu2Ge2", "space_group": "P-3m1", "property": "electric field gradients and quadrupole couplings", "method": {"name": "r²SCAN", "program": "dft", "known_error": "In our tests on 74 crystals, 83 quadrupole couplings of various elements lay typically 10% from the measured ones, and within 25% four times in five, though small ones can be far off."}, "notes": ["The gradients are for atoms at rest. Vzz is the tensor's principal value of largest size. A coupling is the size of eQVzz/h, for the isotope's tabulated quadrupole moment Q (Stone, IAEA, INDC(NDS)-0833, 2021)."], "caution": "Some of these results are doubtful; see the notes after them.", "structure": {"cell": {"a": 4.218, "c": 7.192}, "sites": [["La", "1a", 0, 0, 0], ["Mg", "1b", 0, 0, 0.5], ["Cu", "2d", "1/3", "2/3", 0.3301], ["Ge", "2d", "1/3", "2/3", 0.7236]], "relaxed_in": "r²SCAN", "starting_structure": "a calculated one from the Alexandria database"}, "values": {"sites": {"La": {"Vzz_1e21_V_per_m2": 0.04, "asymmetry": 0.0, "isotope": "139La", "quadrupole_coupling_size_MHz": 0.202, "highest_NQR_line_MHz": 0.043}, "Mg": {"Vzz_1e21_V_per_m2": 0.15, "asymmetry": 0.0, "isotope": "25Mg", "quadrupole_coupling_size_MHz": 0.702, "highest_NQR_line_MHz": 0.211}, "Cu": {"Vzz_1e21_V_per_m2": 2.38, "asymmetry": 0.0, "Vzz_axis": "along c", "isotope": "63Cu", "quadrupole_coupling_size_MHz": 12.7, "highest_NQR_line_MHz": 6.33}, "Ge": {"Vzz_1e21_V_per_m2": 4.89, "asymmetry": 0.0, "isotope": "73Ge", "quadrupole_coupling_size_MHz": 23.2, "highest_NQR_line_MHz": 3.86}}}, "ground_state": {"method": "r²SCAN", "program": "dft", "energy_above_hull_meV_per_atom": 12, "magnetic_order": "none"}, "notes_on_the_results": {"notes": ["By Löwdin's projections, Cu's d orbitals hold 9.73 electrons, and dxy + dx²−y² − (dxz + dyz)/2 − dz² is −0.04, with z along the axis of Vzz. These counts move charge from anions to cations, so they compare only between sites with like neighbours, and to about 0.03 electron. A positive imbalance makes Vzz more positive, but uneven p orbitals, which aren't counted, often outweigh it.", "At La, Mg and Ge, a coarser mesh of k-points may change the gradient by up to a quarter, or by 0.04 × 10²¹ V/m² where it is small."]}, "run_times": {"this_property": ["r²SCAN single point with electric field gradients (6 atoms, 4,356 k-points): 17 s on 16 vCPUs (AMD EPYC).", "r²SCAN single point with electric field gradients (6 atoms, 2,025 k-points): 26 s on 4 vCPUs (AMD EPYC).", "r²SCAN single point (6 atoms, 972 k-points): 20 s on 4 vCPUs (AMD EPYC).", "Together these used 7.6 vCPU-minutes."]}}